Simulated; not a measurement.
{"subject": "Diffusion of one Nb adatom on Cu(110)", "series": ["Adatoms on Cu(110), in which the adatom changes", "Nb adatoms on metals' fcc (110) faces, in which the substrate's metal changes"], "substrate": "The cell has Cu₈₄ and one adatom, in 10.07 × 10.68 Å at 90°, and is 23.1 Å high. It was cut from the fcc crystal (a = 3.561 Å in r²SCAN+rVV10), with close-packed rows along x, and its lowest 36 atoms are held. The clean slab was relaxed in each semilocal method, also from one random shake, which found nothing lower by over 0.02 eV. No other reconstruction was tried, whatever the real face does.", "method": {"r²SCAN+rVV10": "Plane-wave PAW in the DFT code, with a cutoff of 450 eV (the middle of a smooth one), 3 × 3 k-points centred on Γ, Gaussian smearing of 0.15 eV extrapolated to zero, and a dipole correction. Spin is collinear, with a free moment. Each site and saddle is converged to 0.03 eV/Å on DFT's own forces, and each saddle's DFT curvature along its path is negative or nearly zero, unless a doubt says otherwise. Forces had an SCF tolerance of 1e-6 eV an atom, which is looser than the default. Each energy had the default, and the program's search for lower electronic states.", "PBEsol": "Converged in the same way at its own lattice constant (+0.1%), with a cutoff of 420 eV. Its points began at r²SCAN+rVV10's, and it had no search of its own for other sites or paths.", "RPBE": "Converged in the same way at its own lattice constant (+3.2%), with a cutoff of 420 eV. Its points began at r²SCAN+rVV10's, and it had no search of its own for other sites or paths.", "search": "The learned potential PET-MAD-S v1.6.0 and then PET-OMat-S v1.0.0, corrected to this case's 20 r²SCAN+rVV10 points, proposed the structures. From 7 unlike places it found 1 site and traced 2 paths between sites, and 3 exchanges with one surface atom, of which DFT followed the lowest if it came within about 0.6 eV of the hops. Every energy here is DFT's, but which sites a saddle joins, and the stability of each point in other directions, rest on that corrected potential.", "left_out": "The energies have no zero-point or thermal part, and no spin–orbit coupling. The cell is neutral, and the surface has no defects but those named."}, "known_errors": ["Against 87 measured barriers on flat faces, mostly of metals, r²SCAN+rVV10's median error is 26% (0.08 eV), more often too high than too low, which misses our mark of 20%. Between cases that share an adatom or a substrate and differ by over 0.1 eV, it has the right order in 169 of 186 pairs, with a mean error of 47% of the mean difference. The measurements have errors too, and those of different laboratories sometimes differ severalfold. On the 67 that all three have, the median errors are 25% in r²SCAN+rVV10, 26% in PBEsol and 19% in RPBE.", "Against 26 measured adsorption energies of metal atoms, nearly all on metals, r²SCAN+rVV10's median error is 26% (0.53 eV; always guessing the measured median gives 15%), and it binds too strongly in 21. That misses our mark of 10%.", "A harder search from other starts, begun on another potential, was made for 24 random cases of this sort. It changed none of 31 barriers by over 0.03 eV, and 2 more had a value in only one of the searches. Rearranged structures are only met by chance, and it met one over 0.1 eV below the usual search's lowest in 1 of those cases. In one its lowest site was 1.6 eV (20%) higher.", "In 15 random cases on flat metals, two more layers with a finer k-mesh and more vacuum changed barriers by a mean of 0.01 eV (2% of their mean size) and at most 0.03 eV, and adsorption energies by a mean of 0.04 eV (1% or less of their mean size) and at most 0.14 eV. In 1 case the larger cell gave no barrier. In one more the two cells' lowest sites were unlike structures, 2.8 eV apart.", "In 11 random cases on flat metals, a wider cell changed barriers by a mean of 0.01 eV (3% of their mean size) and at most 0.07 eV, and adsorption energies by a mean of 0.04 eV (1% of their mean size) and at most 0.11 eV. In one more the two cells' lowest sites were unlike structures, 1.1 eV apart."], "meanings": "An adsorption energy is from the clean slab and the free atom, and is negative where the atom binds. A barrier for hopping is the highest saddle on the lowest route that was found from the adatom's lowest site to a copy of it, less that site's energy. A structure counts as rearranged, and not as a site, if an atom of the slab has left its place, or if the adatom lies over 2 Å below where it would touch the slab from above (by covalent radii). In an exchange the adatom takes a surface atom's place, and that atom becomes the adatom. Its barrier also counts from the lowest site.", "doubts": ["Some of these results are doubtful; see the notes after them."], "energies_eV": {"barrier for hopping, in the easiest direction": {"r²SCAN+rVV10": 0.166, "PBEsol": 0.128, "RPBE": 0.147}, "barrier for hopping, in any other direction": {"r²SCAN+rVV10": 1.74, "PBEsol": 2.064, "RPBE": 1.651}, "barrier for exchange with a surface atom": {"r²SCAN+rVV10": 0.163, "PBEsol": 0.128, "RPBE": 0.109}, "adsorption energy": {"r²SCAN+rVV10": -4.273, "PBEsol": -5.06, "RPBE": -3.786}, "adsorption energy in the rearranged structure": {"r²SCAN+rVV10": -4.86}}, "agreement_between_methods": ["The barrier for hopping spans 0.038 eV among these 3 methods, or 26% of their mean size.", "The adsorption energy spans 1.274 eV among these 3 methods, or 29% of their mean size.", "Of the easiest hop and exchange, exchange is lower in RPBE, while the two lie within 0.02 eV in r²SCAN+rVV10 and PBEsol.", "They agree on the sign of each energy that more than one of them gives."], "rates_per_second": {"about": "At 25, 100, 250 and 400 °C, for crossing one copy of that saddle from the site that its barrier counts from, by transition-state theory with no tunnelling or recrossing. Every method takes r²SCAN+rVV10's prefactors, which treat the adatom alone, on a held slab, as a quantum harmonic oscillator. The prefactors haven't been checked against measurements, and an error of 0.1 eV in a barrier changes a rate 49-fold at 25 °C and 5.6-fold at 400 °C.", "hopping, in the easiest direction": {"prefactor": "1.9e12, 1.9e12, 1.9e12, 1.9e12 (from vibrations of 2.3, 4.2 and 4.3 THz at the site, and 4.3 and 4.9 THz across the saddle)", "note": "The barrier is under 3 kT from 250 °C in PBEsol, and from 400 °C in r²SCAN+rVV10 and RPBE. The motion is then no longer by separate hops, and the rate is only a scale.", "r²SCAN+rVV10": "3.0e9, 1.1e10, 4.9e10, 1.1e11", "PBEsol": "1.3e10, 3.6e10, 1.1e11, 2.1e11", "RPBE": "6.3e9, 2.0e10, 7.4e10, 1.5e11", "fastest_over_slowest": "4.4, 3.3, 2.3, 1.9"}, "hopping, in any other direction": {"prefactor": "3.9e12, 3.8e12, 3.8e12, 3.8e12 (from vibrations of 2.3, 4.2 and 4.3 THz at the site, and 2.6 and 4.2 THz across the saddle)", "r²SCAN+rVV10": "1.5e-17, 1.2e-11, 6.6e-5, 3.6e-1", "PBEsol": "5.0e-23, 5.1e-16, 5.0e-8, 1.3e-3", "RPBE": "4.8e-16, 1.9e-10, 4.7e-4, 1.7e0", "fastest_over_slowest": "9.6e6, 3.8e5, 9.5e3, 1.2e3"}, "exchange with a surface atom": {"prefactor": "1.9e12, 1.9e12, 1.9e12, 1.9e12 (assumed to be that for hopping in the easiest direction, so these rates may be tenfold off or more)", "note": "The barrier is under 3 kT from 250 °C in PBEsol and RPBE, and from 400 °C in r²SCAN+rVV10. The motion is then no longer by separate hops, and the rate is only a scale.", "r²SCAN+rVV10": "3.4e9, 1.2e10, 5.2e10, 1.2e11", "PBEsol": "1.3e10, 3.6e10, 1.1e11, 2.1e11", "RPBE": "2.8e10, 6.5e10, 1.7e11, 3.0e11", "fastest_over_slowest": "8.2, 5.4, 3.3, 2.5"}}, "routes_in_r²SCAN+rVV10": {"barrier for hopping, in the easiest direction": "The route runs along the close-packed rows. On the corrected potential the route has 1 move, of 2.5 Å, and advances by (2.5, 0.0) Å.", "barrier for hopping, in any other direction": "The route runs across the close-packed rows. On the corrected potential the route has 1 move, of 3.6 Å, and advances by (0.0, -3.6) Å.", "barrier for exchange with a surface atom": "On the corrected potential the Cu atom that is pushed out ends 4.7 Å from where the adatom was, across the close-packed rows."}, "sites_and_saddles_in_r²SCAN+rVV10": {"lowest site": {"place": "a hollow of the trough", "nearest_neighbours_A": "1 Cu at 2.52, 3 Cu at 2.57, 1 Cu at 2.58", "height_over_the_clean_slab's_outermost_atom_A": 1.28, "most_displaced_atom_of_the_slab": "Cu, by 0.10 Å", "adatom's_Bader_charge_e": 0.75, "adatom's_Hirshfeld_moment_muB": 2.04, "cell's_moment_muB": 2.39, "change_in_the_work_function_eV": -0.51, "atoms_around_the_adatom_A": "Nb 0.00 0.00 0.00; Cu 0.01 0.00 -2.52; Cu -1.25 1.86 -1.25; Cu -1.25 -1.86 -1.26; Cu 1.27 1.86 -1.25; Cu 1.27 -1.86 -1.25; Cu -2.49 0.00 -2.32; Cu 2.51 0.00 -2.33"}, "saddle of the hop in the easiest direction": {"energy_over_the_lowest_site_eV": 0.166, "place": "a long bridge, in the trough", "nearest_neighbours_A": "2 Cu at 2.42, 2 Cu at 2.62", "height_over_the_clean_slab's_outermost_atom_A": 1.19, "most_displaced_atom_of_the_slab": "Cu, by 0.32 Å", "adatom's_Bader_charge_e": 0.75, "adatom's_Hirshfeld_moment_muB": 2.02, "cell's_moment_muB": 2.3, "change_in_the_work_function_eV": -0.43, "adatom's_rough_share_of_the_motion_along_the_path": 0.83, "atoms_around_the_adatom_A": "Nb 0.00 0.00 0.00; Cu 0.00 -2.10 -1.20; Cu 0.00 2.10 -1.20; Cu 1.23 0.00 -2.32; Cu -1.23 0.00 -2.32; Cu 2.44 1.75 -1.12; Cu 2.44 -1.75 -1.12; Cu -2.45 1.75 -1.13; Cu -2.45 -1.75 -1.13; Cu 0.00 1.80 -3.64; Cu 0.00 -1.80 -3.64"}, "saddle of the hop in another direction": {"energy_over_the_lowest_site_eV": 1.74, "place": "a short bridge, on a row", "nearest_neighbours_A": "2 Cu at 2.45", "height_over_the_clean_slab's_outermost_atom_A": 1.99, "most_displaced_atom_of_the_slab": "Cu, by 0.11 Å", "adatom's_Bader_charge_e": 0.5, "adatom's_Hirshfeld_moment_muB": 3.33, "cell's_moment_muB": 3.68, "change_in_the_work_function_eV": -0.75, "adatom's_rough_share_of_the_motion_along_the_path": 0.97, "atoms_around_the_adatom_A": "Nb 0.00 0.00 0.00; Cu 1.35 0.00 -2.05; Cu -1.35 0.00 -2.05; Cu 0.00 -1.76 -3.10; Cu 0.00 1.77 -3.10; Cu 1.26 -3.54 -1.97; Cu -1.26 -3.54 -1.97; Cu 1.25 3.55 -1.97; Cu -1.26 3.55 -1.97; Cu 3.79 0.00 -1.98; Cu -3.79 0.00 -1.98"}, "saddle of the exchange": {"energy_over_the_lowest_site_eV": 0.163, "nearest_neighbours_A": "1 Cu at 2.45, 1 Cu at 2.46, 1 Cu at 2.52, 1 Cu at 2.66, 1 Cu at 2.79", "height_over_the_clean_slab's_outermost_atom_A": 1.1, "most_displaced_atom_of_the_slab": "Cu, by 0.72 Å", "adatom's_Bader_charge_e": 0.78, "adatom's_Hirshfeld_moment_muB": 1.75, "cell's_moment_muB": 2.0, "change_in_the_work_function_eV": -0.36, "adatom's_rough_share_of_the_motion_along_the_path": 0.36, "atoms_around_the_adatom_A": "Nb 0.00 0.00 0.00; Cu -0.34 -2.28 -0.83; Cu -0.35 2.17 -1.11; Cu 0.94 0.18 -2.33; Cu -1.53 0.16 -2.16; Cu 2.06 -1.57 -1.04; Cu 2.12 1.88 -1.03; Cu -2.73 -1.63 -1.03; Cu -2.80 1.95 -1.05; Cu -0.32 -1.64 -3.48; Cu -0.32 1.97 -3.55; Cu 3.45 0.15 -2.21"}, "end of the exchange": {"nearest_neighbours_A": "2 Cu at 2.59, 2 Cu at 2.60, 2 Cu at 2.61, 1 Cu at 2.64, 1 Cu at 2.65", "height_over_the_clean_slab's_outermost_atom_A": 0.23, "most_displaced_atom_of_the_slab": "Cu, by 2.69 Å, with its neighbours 1 Cu at 2.39, 1 Cu at 2.40, 1 Cu at 2.41, 1 Cu at 2.56, 1 Nb at 2.60 Å", "place": "in the place of the atom that it pushed out", "adatom's_Bader_charge_e": 0.98, "adatom's_Hirshfeld_moment_muB": 1.12, "cell's_moment_muB": 1.52, "change_in_the_work_function_eV": -0.13, "atoms_around_the_adatom_A": "Nb 0.00 0.00 0.00; Cu 1.28 -1.78 -1.38; Cu 2.58 0.01 -0.26; Cu -1.63 -1.80 0.93; Cu -1.27 1.80 -1.39; Cu 1.28 1.80 -1.39; Cu -2.60 0.09 -0.20; Cu -1.29 -1.79 -1.45; Cu 0.00 0.01 -2.65; Cu -0.05 -3.49 -0.17; Cu 0.00 3.52 -0.23; Cu -2.53 0.01 -2.67; Cu 2.52 0.00 -2.69"}}, "clean_surface": {"work_function_eV": {"r²SCAN+rVV10": 4.44, "PBEsol": 4.48, "RPBE": 4.18}, "top_layer's_d_band_centre_from_the_Fermi_level_eV": {"r²SCAN+rVV10": {"Cu": -2.43}}}, "free_atom": {"moment_muB": {"r²SCAN+rVV10": 5.0, "PBEsol": 5.0, "RPBE": 5.0}, "has_fractional_occupations_in": ["PBEsol"]}, "notes_on_the_results": {"doubts": ["The search met a structure in which the atom has gone beneath the surface, or displaced or reacted with its atoms, and which is 0.59 eV lower in r²SCAN+rVV10. So any barriers are those of a metastable adatom. In r²SCAN+rVV10 that structure is the exchange's end.", "The methods give the adatom unlike spins at its lowest site, with 2.0 μB in r²SCAN+rVV10, 0.4 μB in PBEsol and 1.9 μB in RPBE."]}, "run_times": ["r²SCAN+rVV10 relaxation of a bulk metal in the DFT code (1 atoms): 8 s on 8 vCPUs (AMD EPYC).", "r²SCAN+rVV10 relaxation of a clean slab (84 atoms): 425 s on 16 vCPUs (AMD EPYC).", "search for sites and paths on the learned potential PET-MAD-S v1.6.0 (85 atoms): 176 s on 8 vCPUs (Intel Xeon).", "r²SCAN+rVV10 single points that steer the search in the DFT code, 5 runs (85 atoms): 13 to 27 s each on one H100.", "search for sites and paths on the learned potential PET-OMat-S v1.0.0, corrected to the DFT points so far, 3 runs (85 atoms): 139 to 216 s each on 8 vCPUs (AMD EPYC, Intel Xeon).", "r²SCAN+rVV10 points that settle a minimum, and its search for lower states, in the DFT code, 2 runs (85 atoms): 33 to 42 s each on one H100.", "r²SCAN+rVV10 points that settle a saddle, and its search for lower states, in the DFT code, 3 runs (85 atoms): 51 to 53 s each on one H100.", "r²SCAN+rVV10 single point of a clean slab, with the search for lower states, in the DFT code (84 atoms): 434 s on 16 vCPUs (AMD EPYC).", "r²SCAN+rVV10 states of a free atom in the DFT code (1 atoms): 89 s on 8 vCPUs (AMD EPYC).", "r²SCAN+rVV10 single points for the adatom's vibrations in the DFT code, 3 runs (85 atoms): 44 to 50 s each on one H100.", "PBEsol relaxation of a bulk metal in the DFT code (1 atoms): 7 s on 8 vCPUs (AMD EPYC).", "PBEsol relaxation of a clean slab, 2 runs (84 atoms): 30 to 245 s each on 16 vCPUs (AMD EPYC).", "PBEsol single point of a clean slab, with the search for lower states, in the DFT code (84 atoms): 241 s on 16 vCPUs (AMD EPYC).", "PBEsol states of a free atom in the DFT code (1 atoms): 28 s on 8 vCPUs (AMD EPYC).", "PBEsol points that settle a minimum, and its search for lower states, in the DFT code (85 atoms): 35 s on one H100.", "PBEsol points that settle a saddle, and its search for lower states, in the DFT code, 3 runs (85 atoms): 39 to 120 s each on one H100.", "RPBE relaxation of a bulk metal in the DFT code (1 atoms): 6 s on 8 vCPUs (AMD EPYC).", "RPBE relaxation of a clean slab, 2 runs (84 atoms): 29 to 254 s each on 16 vCPUs (AMD EPYC).", "RPBE single point of a clean slab, with the search for lower states, in the DFT code (84 atoms): 245 s on 16 vCPUs (AMD EPYC).", "RPBE states of a free atom in the DFT code (1 atoms): 17 s on 8 vCPUs (AMD EPYC).", "RPBE points that settle a minimum, and its search for lower states, in the DFT code (85 atoms): 80 s on one H100.", "RPBE points that settle a saddle, and its search for lower states, in the DFT code, 3 runs (85 atoms): 38 to 59 s each on one H100."]}